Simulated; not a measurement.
{"formula": "Mg16Zn12Sn", "space_group": "Cm", "property": "orbital make-up of the electronic states", "method": {"name": "r²SCAN, with Löwdin's projections of the states", "program": "our DFT code", "known_error": "In our tests on 61 crystals, our DFT code and VASP agreed within 0.05 eV on a centre and 1 point on a share nine times in ten, but another choice of orbitals often changes a share by 10 to 60% of itself, and typically moves a centre by 0.1 eV, or by 0.3 for an early metal's d and 0.7 for a metal's p."}, "notes": ["Our DFT code projects the states on free atoms' orbitals, made orthogonal by Löwdin's method, and our own script averages over energy, so counts and shares are approximate.", "A shell's centre is the mean energy of the middle 80% of its filled states, over all its element's atoms, and its marks are the means around their 10% and 90% points. Its count includes its share of the bonds, so a formally empty shell has one too.", "In our tests against measurement (in arXiv:1505.05245 and arXiv:2007.11150), r²SCAN put the d states of Zn and Cd 1.6 to 3.2 eV too high.", "Energies are from the Fermi level, and states are counted down to −17 eV. A shell may have gaps between its marks, so its centre is a mean and needn't be a level. Weight in a distant band can pull a mark far out, and the centre too.", "Densities of states are of both spins, and are converged to about 5%, except beside narrow peaks and in dips. Those at the Fermi level are averaged over about 0.1 eV, so beside a steep edge they take in its tail.", "These states are calculated without spin–orbit coupling, which would split Sn 5p."], "caution": "Some of these results are doubtful; see the notes after them.", "values": {"filled_shells": {"Zn 3d": {"electrons_per_atom": 10.0, "centre_eV": -7.66, "lower_mark_eV": -8.0, "upper_mark_eV": -7.3}, "Sn 5s": {"electrons_per_atom": 1.8, "centre_eV": -7.79, "lower_mark_eV": -9.6, "upper_mark_eV": -2.9}, "Sn 5p": {"electrons_per_atom": 4.2, "centre_eV": -3.28, "lower_mark_eV": -6.4, "upper_mark_eV": -0.9}}, "states_at_the_fermi_level_per_eV_per_atom": 0.32, "mean_states_per_eV_per_atom_in_ranges_from_the_fermi_level": {"−1.5 to 0 eV": 0.32, "−0.3 to 0 eV": 0.32, "0 to 0.3 eV": 0.31, "0 to 1.5 eV": 0.32}, "shares_at_the_fermi_level_percent": {"Sn 5p": 4, "Zn 3d": 1, "the rest": 94}, "states_at_the_fermi_level_per_eV_per_atom_of_its_element": {"Zn 3d": 0.006, "Sn 5s": 0.043, "Sn 5p": 0.41}}, "structure": {"cell": {"a": 10.183, "b": 14.105, "c": 9.122, "beta": 125.59}, "sites": [["Mg", "2a", 0, 0, 0], ["Mg", "2a", 0.0221, 0, 0.689], ["Mg", "2a", 0.3429, 0, 0.3408], ["Mg", "2a", 0.6052, 0, 0.2937], ["Mg", "4b", 0.0257, 0.2983, 0.3235], ["Mg", "4b", 0.0382, 0.3657, 0.9975], ["Mg", "4b", 0.2008, 0.1926, 0.6818], ["Mg", "4b", 0.3207, 0.3187, 0.9921], ["Mg", "4b", 0.3469, 0.3499, 0.3943], ["Mg", "4b", 0.4492, 0.1632, 0.5979], ["Zn", "2a", 0.6484, 0, 0.8168], ["Zn", "2a", 0.8079, 0, 0.1613], ["Zn", "4b", 0.0064, 0.1872, 0.825], ["Zn", "4b", 0.0819, 0.0957, 0.34], ["Zn", "4b", 0.186, 0.1885, 0.1886], ["Zn", "4b", 0.2355, 0.4049, 0.6352], ["Zn", "4b", 0.2817, 0.0941, 0.02], ["Sn", "2a", 0.3111, 0, 0.675]], "relaxed_in": "r²SCAN", "starting_structure": "a calculated one from the Alexandria database"}, "ground_state": {"method": "r²SCAN", "program": "our DFT code", "energy_above_hull_meV_per_atom": 58, "magnetic_order": "none"}, "notes_on_the_results": {"notes": ["Within 1.5 eV of the Fermi level the density of states, per eV and atom and averaged over about 0.1 eV, is highest (0.37) at −1.30 eV. Within 1.5 eV of the Fermi level it is lowest (0.28) at −0.55 eV.", "The rest of the states lies in shells that aren't named, such as most elements' outer s, or in no orbital, as between the atoms. At the Fermi level it is so large that the named shells are a poor description. Most metals' empty p shells aren't projected on, so their neighbours' counts and shares take in part of that weight."]}, "run_times": {"this_property": ["Our DFT code, r²SCAN single point with density of states (29 atoms, 5×5×5 k-mesh, 9×9×9 k-mesh for the density of states): 11 min on 16 vCPUs (Intel Xeon)."]}}